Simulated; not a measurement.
{"formula": "BiSe2", "space_group": "C2/m", "property": "surface energy and band edges", "of": {"face": "(0 0 1)", "terminations": ["Se, with Bi at 0.48 Å beneath it as cut", "Se, with Bi at 0.66 Å beneath it as cut"]}, "method": {"name": "r²SCAN+rVV10 on a slab, with HSE06 for the band edges that are marked so", "program": "dft", "known_error": "In our tests on ten faces, ionisation energies were on average 0.4 eV off in HSE06 and 0.8 in r²SCAN, and up to 1.1 and 1.7 too low (MgO), and seven faces' affinities 0.3 and 0.4 eV off on average, and up to 0.9 and 1.2; the surface energy is untested."}, "notes": ["Layers, chains or molecules can stay where the learned potential left them, with forces under the limit, so the outer atoms' moves are unsure.", "The cut breaks only long contacts, 11.5 Bi–Se (3.53 to 3.60 Å) per nm², for the two new faces together.", "The slab's two sides differ, so its energy and stress are their means, and any pair of numbers is in the order of the terminations.", "The slab is bare and stoichiometric. A learned potential (PET-OMat) chose its cut and starting positions, from which r²SCAN+rVV10 relaxed it, with its middle held. A reconstruction may have been missed.", "The remaining notes are on the crystal's structure and ground state.", "The ground state's two gaps alone don't show whether spin–orbit coupling has inverted the bands.", "Without spin–orbit coupling, the gap in r²SCAN+rVV10 of a compound of Pb, Bi or Po can be far wider than the real one, as it is in PbTe and Bi₂Te₃.", "With spin–orbit coupling a gap in r²SCAN+rVV10 is usually too narrow, unless the bands are inverted, so it needn't be nearer the real one than the gap without."], "caution": "Some of these results are doubtful; see the notes after them.", "structure": {"cell": {"a": 16.75, "b": 4.163, "c": 12.068, "beta": 127.48}, "sites": [["Bi", "4i", 0.1102, 0, 0.3941], ["Bi", "4i", 0.1988, 0, 0.0945], ["Se", "4i", 0.1551, 0, 0.8367], ["Se", "4i", 0.2895, 0, 0.6558], ["Se", "4i", 0.4152, 0, 0.4567], ["Se", "4i", 0.4635, 0, 0.0591]], "relaxed_in": "r²SCAN+rVV10", "starting_structure": "a calculated one from the Materials Project", "slab": {"atoms": 36, "thickness_A": 28.7, "surface_cell": {"a": 4.16, "b": 8.63, "gamma": 104.0}}}, "values": {"mean_surface_energy_J_per_m2": 0.26, "ionisation_energy_eV": [4.96, 5.01], "electron_affinity_eV": [4.02, 4.07], "ionisation_energy_hse06_eV": [5.1, 5.16], "electron_affinity_hse06_eV": [3.86, 3.92], "mean_tensile_surface_stress_averaged_over_directions_N_per_m": 0.4, "outer_atoms_move_out_from_slab_middle_A": [{"Se": 0.24}, {"Se": 0.07}]}, "ground_state": {"method": "r²SCAN+rVV10", "program": "dft", "energy_above_hull_meV_per_atom": 15, "magnetic_order": "none"}, "notes_on_the_results": {"notes": ["The values leave out spin–orbit coupling, which takes the crystal's gap from 0.94 to 0.48 eV, and can move both band edges. If it inverts the bands, the real face may have states that cross the gap."]}, "run_times": {"this_property": ["The learned potential PET-OMat, first guess at the structure, which DFT may not use (12 atoms): 8 s on 4 vCPUs (AMD EPYC).", "The learned potential PET-OMat, screening and relaxations of candidate slabs, 3 runs (at most 128 atoms): from 86 s (1 face) to 5.7 min (16 faces) on 16 vCPUs (Intel Xeon), summing to 8.8 min.", "r²SCAN+rVV10 single point, 10 runs: from 11 s (12 atoms, 99 k-points) to 4.5 min (72 atoms, 9 k-points, cell with vacuum) on 16 vCPUs, summing to 18 min.", "r²SCAN+rVV10 single point, 2 runs: 19 s (12 atoms, 45 k-points) and 1.8 min (24 atoms, 6 k-points, cell with vacuum) on 4 vCPUs (AMD EPYC).", "r²SCAN+rVV10 single point (60 atoms, 39 k-points, cell with vacuum): 4.3 min on 32 vCPUs (AMD EPYC).", "r²SCAN+rVV10 relaxation in a fixed cell, 7 runs (cell with vacuum): from 3.9 min (24 atoms, 8 k-points, 6 steps) to 45 min (60 atoms, 18 k-points, 8 steps) on 16 vCPUs (AMD EPYC), summing to 1.8 h.", "r²SCAN+rVV10 single point with band energies, 2 runs (cell with vacuum): 4.9 min (36 atoms, 15 k-points, bands at 35 k-points) and 10 min (72 atoms, 9 k-points, bands at 14 k-points) on 16 vCPUs (AMD EPYC).", "r²SCAN+rVV10 single point with band energies, 2 runs (12 atoms, bands at 1 k-point): 17 s (24 k-points) and 21 s (54 k-points) on 4 vCPUs (AMD EPYC).", "HSE06 single point with band energies (12 atoms, 54 k-points, bands at 4 k-points): 5.2 min on 16 vCPUs (Intel Xeon).", "HSE06 single point, 2 runs (cell with vacuum): 7.2 min (24 atoms, 6 k-points) and 68 min (36 atoms, 5 k-points) on 16 vCPUs (AMD EPYC).", "HSE06 single point (48 atoms, 4 k-points, cell with vacuum): 92 min on 32 vCPUs (AMD EPYC).", "Together these used 113 vCPU-hours.", "These runs were for 3 cuts of its faces together."]}}